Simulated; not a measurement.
{"formula": "Ca3CuAu6Ge4", "space_group": "Imm2", "property": "electric field gradients and quadrupole couplings", "method": {"name": "r²SCAN", "program": "dft", "known_error": "These runs use's own PAW data, which differ from the ground state's."}, "notes": ["The gradients are for atoms at rest. Vzz is the tensor's principal value of largest size. A coupling is the size of eQVzz/h, for the isotope's tabulated quadrupole moment Q (Stone, IAEA, INDC(NDS)-0833, 2021). A site's number counts its element's sites in the structure's order.", "Spin–orbit coupling is left out, which can move the gradients at and beside Au. In our tests it moved some heavy elements' by next to nothing, and Bi's in Bi₂Se₃ by over half."], "caution": "Some of these results are doubtful; see the notes after them.", "values": {"sites": {"Ca1": {"Vzz_1e21_V_per_m2": 1.42, "asymmetry": 0.61, "isotope": "43Ca", "quadrupole_coupling_size_MHz": 1.4, "highest_NQR_line_MHz": 0.289}, "Ca2": {"Vzz_1e21_V_per_m2": -1.31, "asymmetry": 0.49, "isotope": "43Ca", "quadrupole_coupling_size_MHz": 1.3, "highest_NQR_line_MHz": 0.271}, "Cu": {"Vzz_1e21_V_per_m2": 3.17, "asymmetry": 0.59, "isotope": "63Cu", "quadrupole_coupling_size_MHz": 16.8, "highest_NQR_line_MHz": 8.9}, "Au1": {"Vzz_1e21_V_per_m2": 6.07, "asymmetry": 0.81, "Vzz_axis": "along b", "isotope": "197Au", "quadrupole_coupling_size_MHz": 80.3, "highest_NQR_line_MHz": 44.4}, "Au2": {"Vzz_1e21_V_per_m2": -12.3, "asymmetry": 0.14, "Vzz_axis": "along a", "isotope": "197Au", "quadrupole_coupling_size_MHz": 162, "highest_NQR_line_MHz": 81.3}, "Au3": {"Vzz_1e21_V_per_m2": 33.6, "asymmetry": 0.34, "Vzz_axis": "at 80° to its shortest bond (to Ge)", "isotope": "197Au", "quadrupole_coupling_size_MHz": 444, "highest_NQR_line_MHz": 226}, "Au4": {"Vzz_1e21_V_per_m2": 31.1, "asymmetry": 0.25, "Vzz_axis": "at 80° to its shortest bond (to Ge)", "isotope": "197Au", "quadrupole_coupling_size_MHz": 412, "highest_NQR_line_MHz": 208}, "Ge1": {"Vzz_1e21_V_per_m2": -7.38, "asymmetry": 0.43, "isotope": "73Ge", "quadrupole_coupling_size_MHz": 35.0, "highest_NQR_line_MHz": 5.74}, "Ge2": {"Vzz_1e21_V_per_m2": 4.26, "asymmetry": 0.63, "isotope": "73Ge", "quadrupole_coupling_size_MHz": 20.2, "highest_NQR_line_MHz": 3.26}}}, "structure": {"cell": {"a": 4.438, "b": 13.178, "c": 9.333}, "sites": [["Ca", "2a", 0, 0, 0], ["Ca", "4d", 0, 0.2974, 0.0014], ["Cu", "2a", 0, 0, 0.5102], ["Au", "2b", 0, 0.5, 0.164], ["Au", "2b", 0, 0.5, 0.8467], ["Au", "4d", 0, 0.1269, 0.271], ["Au", "4d", 0, 0.3487, 0.3801], ["Ge", "4d", 0, 0.1337, 0.7205], ["Ge", "4d", 0, 0.3266, 0.6517]], "relaxed_in": "r²SCAN", "starting_structure": "a calculated one, made by putting other elements into a structure from the Materials Project or the Crystallography Open Database and relaxing it with the learned potential PET-OMat"}, "ground_state": {"method": "r²SCAN", "program": "dft", "energy_above_hull_meV_per_atom": 22, "magnetic_order": "none"}, "notes_on_the_results": {"notes": ["By Löwdin's projections in the DFT code, Au2's d orbitals hold 9.70 electrons, and dxy + dx²−y² − (dxz + dyz)/2 − dz² is +0.01, with z along the axis of Vzz; Au3's d orbitals hold 9.66 electrons, and dxy + dx²−y² − (dxz + dyz)/2 − dz² is −0.06, with z along the axis of Vzz; Au4's d orbitals hold 9.64 electrons, and dxy + dx²−y² − (dxz + dyz)/2 − dz² is −0.07, with z along the axis of Vzz. These counts move charge from anions to cations, so they compare only between sites with like neighbours, and to about 0.03 electron. A positive imbalance makes Vzz more positive, but uneven p orbitals, which aren't counted, often outweigh it.", "The gradient at Au1, Au2, Au3 and Au4 is less sure than the known error says. Those of linear gold(I) were 11 to 38% too small, and those of square-planar gold(III) up to 1.9 mm/s off, most of all where the measured one is near zero.", "At Ca1, Ca2, Cu, Ge1 and Ge2, a coarser mesh of k-points may change the gradient by up to a quarter, or by 0.04 × 10²¹ V/m² where it is small.", "Where the asymmetry is near 1, Vzz's sign and axis say little."]}, "run_times": {"this_property": ["r²SCAN single point with electric field gradients (14 atoms, 675 k-points): 2.8 min on 4 vCPUs (Intel Xeon).", "r²SCAN single point with electric field gradients on a coarser k-mesh as a check (14 atoms, 324 k-points): 70 s on 4 vCPUs (Intel Xeon).", "r²SCAN single point (14 atoms, 324 k-points): 28 s on 16 vCPUs (AMD EPYC).", "Together these used 23 vCPU-minutes."]}}